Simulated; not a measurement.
{"formula": "GdY2Rh2PdTl3", "space_group": "Amm2", "property": "Mössbauer parameters", "of": {"nucleus": "155Gd"}, "method": {"name": "r²SCAN", "program": "dft", "known_error": "In our tests its isomer shifts missed 17 measured ones by 0.02 mm/s on average, of a range of 0.7."}, "notes": ["The parameters are for atoms at rest. Velocities are for the γ ray of 86.5 keV. The coupling is eQVzz, for the ground level's tabulated quadrupole moment Q of +1270 mb (Stone, IAEA, INDC(NDS)-0833, 2021).", "The isomer shift is against a source in SmPd₃, from the density at the nucleus by a straight line that is fitted to the measured shifts of 17 sites. Thirteen of those sites are in closely related silicides, and none is in an oxide. In our tests on three metals, Vzz was 0.4 to 1.6 times the measured one.", "Spin–orbit coupling is left out, which can move the gradients at and beside Gd and Tl. In our tests it moved some heavy elements' by next to nothing, and Bi's in Bi₂Se₃ by over half.", "The gradients are those of the magnetic state, whose order, uneven filling of the orbitals or slight distortion can give a site a gradient or an asymmetry that the structure's symmetry forbids.", "The remaining notes are on the crystal's structure and ground state.", "r²SCAN can choose the wrong magnetic order in a metal."], "caution": "The crystal's structure or ground state is in some doubt; see the notes after the results.", "structure": {"cell": {"a": 3.827, "b": 13.279, "c": 7.736}, "sites": [["Gd", "2a", 0, 0, 0], ["Y", "4d", 0, 0.203, 0.3878], ["Rh", "4e", 0.5, 0.1637, 0.0899], ["Pd", "2a", 0, 0, 0.5949], ["Tl", "2b", 0.5, 0, 0.3299], ["Tl", "4e", 0.5, 0.1352, 0.7222]], "relaxed_in": "r²SCAN", "starting_structure": "a calculated one from the Open Quantum Materials Database"}, "values": {"sites": {"Gd": {"isomer_shift_mm_per_s": 0.31, "quadrupole_coupling_mm_per_s": 2.06, "Vzz_1e21_V_per_m2": 4.68, "asymmetry": 0.64, "Vzz_axis": "along c (towards a neighbouring Pd)"}}}, "ground_state": {"method": "r²SCAN", "program": "dft", "energy_above_hull_meV_per_atom": 0, "magnetic_order": "ferromagnetic", "kind_of_order_is_decided_in_this_method": false}, "notes_on_the_results": {"notes": ["No hyperfine field is given, since in our tests at Eu and Gd its contact part was 3 to 8 times the whole measured field.", "The remaining notes are on the crystal's structure and ground state.", "The magnetic order is undecided, since the lowest states are too close to rank with confidence."]}, "run_times": {"this_property": ["r²SCAN single point with electric field gradients, 2 runs (9 atoms, spin-polarised): 3.9 min (2,048 k-points) and 6.3 min (1,056 k-points) on 16 vCPUs."]}}